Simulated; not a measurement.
{"formula": "Ca2RhPt3Ge4", "space_group": "P-4m2", "property": "Bader charges", "method": {"name": "r²SCAN, with Bader's analysis of the density", "program": "our DFT code", "known_error": "In our tests on over 100 crystals, our DFT code's and VASP's mean charges of an element differed by 0.01 e in the median, and by about 0.3 e at most, in perchlorates, where our DFT code's match a calculation with all the electrons."}, "notes": ["Sites are numbered by element in the order of the structure's list, and are given only where an element's atoms differ by 0.05 e or more.", "A Bader charge is not an oxidation state: in a salt it's usually smaller, and in an alloy it also counts how the atoms share the space.", "Our own script averages the atoms' charges, and gives any maximum of the density on a bond between two like atoms of a non-metal or metalloid to those atoms.", "Electrons between the atoms, as in an electride, count as an atom's unless the density has a maximum there.", "The values leave out spin–orbit coupling."], "structure": {"cell": {"a": 4.179, "c": 10.517}, "sites": [["Ca", "2g", 0, 0.5, 0.2512], ["Rh", "1a", 0, 0, 0], ["Pt", "1b", 0.5, 0.5, 0], ["Pt", "2g", 0, 0.5, 0.634], ["Ge", "1c", 0.5, 0.5, 0.5], ["Ge", "1d", 0, 0, 0.5], ["Ge", "2g", 0, 0.5, 0.8687]], "relaxed_in": "r²SCAN", "starting_structure": "a calculated one from the Alexandria database"}, "values": {"mean_charges_e": {"Ca": 1.45, "Rh": -0.49, "Pt": -1.2, "Ge": 0.3}, "charges_of_unlike_sites_e": {"Pt1": -0.94, "Pt2": -1.33, "Ge1": 0.38, "Ge2": 0.38, "Ge3": 0.21}, "mean_basin_volumes_Å3": {"Ca": 13.3, "Rh": 19.6, "Pt": 24.3, "Ge": 16.1}}, "ground_state": {"method": "r²SCAN", "program": "our DFT code", "energy_above_hull_meV_per_atom": 3, "magnetic_order": "none"}, "run_times": {"this_property": ["Our DFT code, r²SCAN single point with Bader charges (10 atoms, 486 k-points): 44 s on 4 vCPUs (AMD EPYC)."]}}